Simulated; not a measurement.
{"material": "amorphous SiO₂/largely crystalline HfO₂ with an oxide layer of 75% Pr and 25% Ba", "family": "dipole layers between amorphous silica and largely crystalline hafnia", "design": {"dopant": "Ba", "codopant": "Pr", "share": 75}, "added_cations_1e14_per_cm2": {"Ba": 1.81, "Pr": 5.44}, "method": "Learned potentials made this structure. NEP89 quenched the two films, and PET-MAD relaxed them, and then, with every mass set to 25 u, melted the middle of the stack at 5000 K, held it at 3200 K for 4.5 ps, cooled it to 1400 K in 9 ps and then to 100 K, and relaxed it. r²SCAN in our DFT code at 500 eV (PAW, Γ point, dipole correction) then relaxed it for up to 12 steps, towards 0.12 eV/Å. Atoms tagged 0 stayed where the potentials put them, and those tagged 2 moved as one body. The undoped stacks' and crystalline oxides' values were calculated beforehand in our DFT code, with the same PAW files. A threshold shift is the vacuum step of a blank, which is the same stack with a layer of HfO₂, less this stack's. The learned potential is poor for open 4f shells, so it melted La in place of Pr, and only the DFT relaxation tells the two apart. There Pr is trivalent, with its 4f electrons held in the core, so their levels are left out of the gap.", "check_against_measurements": "This method missed its check: for six elements, differences between mean shifts were 0.32 V off, where 0.25 was allowed and predicting no change gives 0.44. That supports a large change's direction, and not its size. The other quantities are unchecked. No measured shift was compared for Ba. No measured shift was compared for Pr.", "limits": "There is no silicon channel, gate metal or fixed charge, and the layer was put at the interface by hand. The potentials have no explicit long-range electrostatics. PET-MAD's energies favour large dipoles more than r²SCAN's do, so it probably exaggerates differences between layers. The slab's free faces can set its gap. The melt's height is fixed by an assumed volume for each oxide, which the added thickness mostly repeats.", "note": "This is one small glass. Its step scatters from glass to glass by 0.6 to 1.2 V, depending on the layer, so only the mean of many is a prediction. A state's shares are as our DFT code divides it among the atoms, and another division would give other shares.", "caution": "Some of these results are doubtful; see the notes after them.", "zero_of_the_shifts": "The blank only adds HfO₂ to HfO₂, which should shift nothing, yet its vacuum step lies 0.26 ± 0.05 V from that of the stack with no layer, for an unknown cause. So the zero of these shifts is unsure by about that much, and those from the blank were mostly more negative than the measured ones.", "threshold_shift_of_all_cells_V": {"mean": -0.905, "standard_error": 0.081, "cells": 128, "mean_from_the_stack_with_no_layer": -0.641}, "r2SCAN": {"vacuum_step_hafnia_less_silica_eV": -0.201, "slab_gap_eV": 4.187, "highest_filled_state_shares": {"O": 0.95, "Si": 0.02, "Hf": 0.0, "Pr": 0.03, "Ba": 0.0}, "lowest_empty_state_shares": {"O": 0.57, "Si": 0.06, "Hf": 0.02, "Pr": 0.33, "Ba": 0.02}, "threshold_shift_V": -0.253, "largest_force_left_eV_per_angstrom": 0.129, "dopants": {"Ba": {"effective_coordination_number": 7.13, "oxygen_bond_angstrom": 2.805, "share_of_its_oxygens_on_Si": 0.75, "share_of_its_oxygens_on_Hf": 0.25}, "Pr": {"effective_coordination_number": 5.53, "oxygen_bond_angstrom": 2.427, "share_of_its_oxygens_on_Si": 0.62, "share_of_its_oxygens_on_Hf": 0.5}}, "Si_O_Si_bridges": 38, "oxygens_on_one_Si": 20, "O_O_bonds": 0}, "structure_from_the_learned_potentials": {"cell_angstrom": [10.5, 10.5, 30.0], "elements": "O O Si Si Si O O O Si O O Si O O Si O Si O Si Si O O O O O Si O Si O O O O Si O Si Si O O Si O O O O Si O O O O O O Si O O Si O O O O O O Si O Si O Si Si O O O Si Si O O O O O O O Hf O O Hf O Hf O Hf Hf O Hf O Hf Hf O O Hf O O O Hf O O O O O O Hf O O Hf O O Hf O O Hf O Hf O Hf O Hf Hf Hf O Hf O Hf O O O Hf O O O O O O O O O Hf O O Hf Pr O O Pr O Pr Pr Ba O Ba O O Pr O O O O O Pr", "tags": "1110001110011001101110100001111000000010001001111010111100111110101110002211112111212211122112112221222112211121111121111221221112121211221111121111111111111111111", "positions_angstrom": [[5.659, 8.463, 10.176], [9.66, 0.649, 10.985], [0.717, 6.21, 11.372], [5.177, 0.056, 7.061], [10.236, 8.836, 7.447], [8.065, 0.122, 8.76], [6.03, 6.106, 15.742], [7.05, 7.012, 11.813], [3.983, 8.687, 14.578], [1.141, 4.42, 7.84], [4.697, 5.555, 5.88], [8.265, 6.078, 12.424], [7.668, 4.566, 12.38], [2.021, 5.082, 5.476], [1.091, 3.98, 6.274], [4.925, 3.658, 20.09], [7.185, 7.89, 10.45], [6.965, 6.523, 7.024], [9.149, 10.116, 9.879], [4.662, 4.013, 9.452], [1.128, 6.218, 9.735], [5.476, 10.496, 8.624], [7.859, 6.95, 9.334], [4.266, 1.364, 6.662], [8.49, 2.088, 7.031], [3.159, 6.142, 6.006], [2.283, 10.496, 5.69], [5.198, 10.118, 10.167], [9.574, 6.211, 11.51], [1.906, 2.106, 10.592], [5.226, 5.013, 13.367], [9.384, 10.019, 6.651], [2.674, 8.983, 6.204], [4.204, 9.258, 6.782], [2.622, 1.268, 6.674], [8.585, 3.684, 6.687], [8.774, 4.814, 7.868], [2.877, 6.382, 7.593], [2.941, 1.405, 9.638], [6.706, 0.15, 6.455], [2.934, 7.616, 5.322], [1.292, 8.655, 7.036], [6.169, 2.527, 12.704], [8.154, 0.487, 7.182], [1.854, 2.555, 6.096], [8.225, 9.083, 10.81], [4.221, 2.462, 9.333], [3.99, 7.07, 14.305], [5.44, 4.364, 10.852], [9.471, 7.399, 7.254], [3.784, 3.429, 16.165], [7.084, 4.106, 6.097], [3.714, 9.245, 13.084], [6.108, 4.051, 12.329], [5.943, 0.21, 11.438], [2.643, 9.153, 15.4], [10.009, 3.853, 5.841], [5.543, 4.683, 8.244], [5.307, 9.255, 15.257], [1.349, 7.599, 11.912], [9.127, 7.636, 14.93], [8.533, 9.086, 14.502], [3.459, 8.927, 19.516], [2.164, 1.002, 8.234], [4.802, 5.745, 14.802], [2.068, 5.464, 8.657], [1.311, 4.892, 12.071], [3.599, 0.02, 10.288], [2.412, 1.242, 13.265], [8.352, 6.4, 7.886], [6.032, 5.204, 6.77], [10.206, 9.215, 9.027], [9.319, 3.304, 23.033], [1.813, 10.165, 22.414], [4.358, 1.204, 20.887], [10.23, 5.164, 20.97], [7.744, 7.079, 19.187], [4.907, 2.712, 15.29], [3.256, 8.565, 22.863], [5.151, 6.521, 19.063], [2.182, 9.984, 19.412], [2.204, 10.041, 17.242], [9.898, 8.649, 24.678], [5.87, 3.77, 21.846], [1.844, 1.57, 24.339], [3.025, 1.529, 22.676], [9.126, 0.29, 15.827], [4.996, 5.728, 21.816], [8.687, 5.143, 19.391], [4.073, 3.347, 22.829], [8.63, 1.386, 22.829], [0.409, 10.482, 20.704], [10.203, 6.428, 18.724], [6.754, 4.721, 23.574], [5.878, 10.432, 21.706], [1.654, 1.629, 20.976], [9.71, 6.999, 22.792], [7.156, 7.712, 24.604], [5.881, 6.585, 23.653], [0.233, 7.672, 14.681], [9.824, 10.14, 22.538], [1.448, 3.521, 22.54], [1.925, 8.617, 24.493], [6.748, 1.935, 22.072], [7.349, 9.145, 20.963], [0.57, 6.891, 24.253], [1.667, 6.78, 22.554], [0.055, 8.452, 20.333], [6.191, 7.475, 20.605], [2.479, 5.0, 20.801], [1.836, 4.996, 24.562], [0.676, 2.778, 17.239], [6.575, 1.249, 19.103], [3.609, 4.997, 15.603], [8.48, 1.831, 19.015], [5.004, 9.25, 20.0], [8.664, 5.208, 22.794], [3.64, 8.569, 17.937], [1.005, 3.456, 20.49], [7.661, 4.535, 21.049], [1.1, 6.717, 20.338], [2.967, 5.141, 22.854], [0.456, 3.353, 24.234], [3.659, 0.892, 17.66], [8.326, 8.508, 23.199], [9.84, 1.388, 24.521], [9.427, 8.489, 18.467], [2.248, 6.315, 18.666], [0.603, 8.653, 17.423], [7.323, 10.302, 23.197], [4.715, 1.871, 19.017], [9.86, 5.179, 24.574], [0.728, 0.759, 16.554], [5.34, 8.356, 22.416], [7.389, 6.852, 22.192], [2.93, 7.985, 20.786], [3.886, 6.732, 23.914], [4.252, 10.489, 23.101], [8.137, 9.572, 17.241], [9.73, 0.043, 19.048], [3.792, 5.073, 19.118], [7.677, 3.797, 18.402], [10.033, 3.318, 19.086], [0.632, 10.238, 24.127], [6.235, 8.05, 17.12], [9.4, 1.592, 20.952], [2.292, 2.89, 16.042], [1.206, 9.51, 13.364], [3.281, 4.869, 9.579], [0.985, 6.389, 16.62], [4.578, 1.07, 13.692], [7.647, 3.806, 15.824], [8.501, 6.43, 13.969], [3.834, 6.908, 11.608], [10.108, 0.688, 13.899], [2.034, 3.415, 18.757], [0.878, 2.561, 12.47], [10.425, 4.337, 16.349], [7.659, 1.2, 14.9], [4.402, 3.666, 17.675], [8.841, 7.179, 16.465], [9.094, 1.921, 17.095], [7.945, 0.44, 12.778]]}, "structure_after_r2SCAN": {"cell_angstrom": [10.5, 10.5, 30.0], "elements": "O O Si Si Si O O O Si O O Si O O Si O Si O Si Si O O O O O Si O Si O O O O Si O Si Si O O Si O O O O Si O O O O O O Si O O Si O O O O O O Si O Si O Si Si O O O Si Si O O O O O O O Hf O O Hf O Hf O Hf Hf O Hf O Hf Hf O O Hf O O O Hf O O O O O O Hf O O Hf O O Hf O O Hf O Hf O Hf O Hf Hf Hf O Hf O Hf O O O Hf O O O O O O O O O Hf O O Hf Pr O O Pr O Pr Pr Ba O Ba O O Pr O O O O O Pr", "tags": "1110001110011001101110100001111000000010001001111010111100111110101110002211112111212211122112112221222112211121111121111221221112121211221111121111111111111111111", "positions_angstrom": [[5.628, 8.459, 10.138], [9.739, 0.66, 10.859], [0.712, 6.276, 11.351], [5.177, 0.056, 7.061], [10.236, 8.836, 7.447], [8.065, 0.122, 8.76], [5.932, 5.93, 15.7], [7.02, 6.985, 11.738], [3.917, 8.506, 14.408], [1.141, 4.42, 7.84], [4.697, 5.555, 5.88], [8.253, 6.054, 12.304], [7.668, 4.54, 12.264], [2.021, 5.082, 5.476], [1.091, 3.98, 6.274], [4.845, 3.351, 19.84], [7.159, 7.925, 10.427], [6.965, 6.523, 7.024], [9.158, 10.098, 9.849], [4.645, 3.966, 9.415], [1.148, 6.241, 9.715], [5.476, 10.496, 8.624], [7.863, 7.01, 9.306], [4.266, 1.364, 6.662], [8.49, 2.088, 7.031], [3.159, 6.142, 6.006], [2.283, 10.496, 5.69], [5.144, 10.092, 10.148], [9.57, 6.188, 11.406], [1.956, 2.118, 10.708], [5.218, 4.889, 13.298], [9.384, 10.019, 6.651], [2.674, 8.983, 6.204], [4.204, 9.258, 6.782], [2.622, 1.268, 6.674], [8.585, 3.684, 6.687], [8.774, 4.814, 7.868], [2.877, 6.382, 7.593], [2.899, 1.408, 9.673], [6.706, 0.15, 6.455], [2.934, 7.616, 5.322], [1.292, 8.655, 7.036], [6.291, 2.472, 12.66], [8.154, 0.487, 7.182], [1.854, 2.555, 6.096], [8.188, 9.133, 10.813], [4.202, 2.423, 9.291], [3.918, 6.89, 14.222], [5.437, 4.275, 10.807], [9.471, 7.399, 7.254], [3.671, 3.189, 15.923], [7.084, 4.106, 6.097], [3.724, 9.043, 12.908], [6.124, 3.987, 12.258], [5.891, 0.193, 11.42], [2.577, 9.005, 15.188], [10.009, 3.853, 5.841], [5.543, 4.683, 8.244], [5.231, 9.084, 15.108], [1.265, 7.729, 11.78], [9.451, 7.419, 14.725], [9.274, 8.987, 14.251], [3.428, 8.617, 19.249], [2.164, 1.002, 8.234], [4.735, 5.582, 14.721], [2.068, 5.464, 8.657], [1.397, 5.027, 12.084], [3.554, -0.019, 10.24], [2.554, 0.994, 13.307], [8.352, 6.4, 7.886], [6.032, 5.204, 6.77], [10.206, 9.215, 9.027], [9.264, 2.993, 22.753], [1.758, 9.854, 22.135], [4.295, 0.88, 20.605], [10.159, 4.854, 20.718], [7.709, 6.805, 18.892], [4.84, 2.547, 15.06], [3.2, 8.254, 22.583], [5.115, 6.251, 18.807], [2.16, 9.677, 19.173], [2.112, 9.799, 17.021], [9.842, 8.338, 24.398], [5.82, 3.454, 21.585], [1.788, 1.259, 24.06], [2.969, 1.217, 22.397], [8.986, 0.07, 15.602], [4.941, 5.417, 21.536], [8.618, 4.845, 19.119], [4.018, 3.036, 22.549], [8.575, 1.075, 22.549], [0.344, 10.166, 20.421], [10.188, 6.089, 18.476], [6.699, 4.41, 23.294], [5.826, 10.116, 21.441], [1.583, 1.334, 20.663], [9.655, 6.688, 22.512], [7.101, 7.4, 24.324], [5.826, 6.274, 23.373], [0.511, 7.152, 14.442], [9.769, 9.829, 22.258], [1.393, 3.21, 22.26], [1.869, 8.305, 24.213], [6.694, 1.621, 21.781], [7.311, 8.835, 20.71], [0.515, 6.58, 23.973], [1.612, 6.469, 22.274], [0.011, 8.151, 20.05], [6.165, 7.162, 20.348], [2.416, 4.69, 20.523], [1.781, 4.685, 24.282], [0.553, 2.522, 16.934], [6.509, 0.948, 18.791], [3.506, 4.792, 15.443], [8.419, 1.521, 18.762], [4.995, 8.928, 19.688], [8.608, 4.897, 22.514], [3.632, 8.316, 17.654], [0.93, 3.164, 20.204], [7.593, 4.227, 20.766], [1.043, 6.42, 20.083], [2.912, 4.83, 22.574], [0.4, 3.042, 23.954], [3.559, 0.674, 17.397], [8.271, 8.197, 22.92], [9.784, 1.077, 24.241], [9.406, 8.16, 18.131], [2.263, 6.098, 18.451], [0.652, 8.345, 17.218], [7.268, 9.99, 22.917], [4.66, 1.593, 18.758], [9.805, 4.868, 24.294], [0.648, 0.482, 16.271], [5.285, 8.045, 22.136], [7.337, 6.538, 21.923], [2.914, 7.686, 20.526], [3.83, 6.421, 23.635], [4.196, 10.178, 22.821], [8.067, 9.293, 16.93], [9.689, -0.249, 18.737], [3.757, 4.808, 18.882], [7.581, 3.525, 18.136], [9.927, 3.021, 18.824], [0.576, 9.927, 23.847], [6.032, 7.889, 17.021], [9.327, 1.268, 20.673], [2.168, 2.691, 15.674], [1.147, 9.516, 13.3], [3.275, 4.828, 9.545], [1.018, 6.035, 16.424], [4.78, 0.75, 13.61], [7.534, 3.564, 15.598], [8.478, 6.433, 13.837], [3.765, 6.83, 11.516], [10.037, 1.077, 13.695], [1.881, 3.214, 18.419], [1.178, 2.634, 12.813], [10.308, 4.047, 16.022], [7.424, 0.775, 14.671], [4.274, 3.38, 17.44], [9.087, 7.008, 16.253], [8.997, 1.691, 16.834], [8.031, 0.782, 12.45]]}, "notes_on_the_results": {"known_limit": "Where our DFT code holds a lanthanide's 4f shell in the core, it uses pslibrary's PAW files with an added f projector. That projector was set by agreement with VASP, so a repeat in VASP isn't wholly independent. "}, "run_times": ["melt and quench of 2 cells with the learned potential PET-MAD, 64 runs (163 atoms): 4,009 to 5,451 s each on 4 vCPUs (AMD EPYC).", "r²SCAN relaxation in our DFT code, 128 runs (163 atoms): 138 to 1,197 s each on 16 vCPUs (AMD EPYC, Intel Xeon).", "HSE06 single point in our DFT code, 4 runs (163 atoms): 580 to 788 s each on 16 vCPUs (AMD EPYC)."]}